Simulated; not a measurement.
{"material": "Hf₂Au on BAs(001)", "family": "metallic compounds on III–V and II–VI semiconductors", "design": {"semiconductor": "BAs", "face": "(001)", "contact": "Hf2Au"}, "name": "Hf₂Au on BAs(001)", "semiconductor": "BAs", "semiconductor_face": "(001)", "contact": "Hf2Au", "contact_structure": "relaxed from COD 1510176", "contact_space_group": "I4/mmm", "spin": "none, so any magnetic order is left out", "terminating_element": null, "segregated_element": null, "method": "Periodic cells of alternating semiconductor and contact, each with two interfaces and its own orientation of the contact, which takes the strain. The learned potential PET-MAD chose each cell's endings and arrangement. Our DFT code then relaxed all but the semiconductor's middle in r²SCAN (PAW, 480 eV). A barrier joins r²SCAN's Fermi level to the bulk's HSE06 band edges through the electrostatic potential in that middle, with spin–orbit coupling in the valence edge. It and the interface energy are means of the cell's two interfaces. The interface energy is against the bulk semiconductor and the strained contact, whose strain energy is the learned potential's, at the chemical potentials given, which are in the middle of any range that is left free, and against the pure element for any added atoms. That with no reservoir has each cell at the potentials that favour it least, of those that the two crystals allow. A relaxation has settled once its forces are under 0.12 eV/Å and the next step promises under 0.03 eV, or once they are under 0.35 eV/Å and two steps have gained under 0.03 eV.", "check_against_measurements": {"summary": "This method failed its comparison with measurements on such contacts. Against 47 published barriers of cleanly laid contacts on III–V crystals, nearly all pure metals and two on an antimony-covered face, it was 0.30 eV off (root mean square), and 0.19 eV too low on average. The difference between two contacts on one crystal was 0.22 eV off, which is worse than the 0.17 eV of predicting none, though the difference between two semiconductors under one metal did beat that. These compounds, the ordered alloys and interface energies are unchecked. So these values are this method's, and aren't known to be a real contact's.", "properties": {}}, "notes": ["arsenic's chemical potential is against its layers as r²SCAN relaxed them, which lie much further apart than in grey arsenic", "every interface is clean and at 0 K; the search lets the outer 3 to 4 Å of each crystal mix, which for a reactive metal can take up most or all of the contact, as that may be only 11 Å thick", "the search is short and can miss the lowest arrangement, and the barriers have no image lowering or band bending", "the k-mesh is shifted to leave out the zone's centre, so states at a band's very edge aren't sampled; a negative barrier means that the Fermi level lies in the band, and its size is rough", "VASP supplied the band edges' small steps from the k-mesh to the true extrema, and the spin–orbit shift"], "caution": "Some of these results are doubtful; see the notes after them.", "electron_barrier_eV": 0.64, "hole_barrier_eV": 1.12, "hse06_band_gap_eV": 1.76, "interface_energy_J_per_m2": 0.63, "interface_energy_with_no_reservoir_J_per_m2": 1.01, "values_are": "means over the cells", "cells_without_a_result": 0, "barrier_standard_error_eV": 0.39, "barrier_standard_error_is": "from these cells' scatter", "chemical_potentials_against_the_elements_eV": {"B": -0.1, "As": -0.1, "Hf": -0.35, "Au": -0.69}, "cells": [{"contact_face": "(001)", "contact_strains_percent": [4.8, 4.8], "area_angstrom2": 45.8, "formula": "As32Au8B32Hf24", "electron_barrier_eV": 0.25, "hole_barrier_eV": 1.51, "interface_energy_J_per_m2": 0.65, "k_mesh": [4, 4, 1], "largest_force_eV_per_angstrom": 0.076, "relaxation_settled": true, "thickest_mixed_layer_angstrom": 0.0, "contact_atoms": 32, "contact_atoms_over_3.6_angstrom_from_the_semiconductors": 16, "structure_from_the_learned_potential": {"lattice_angstrom": [[6.769, 0.0, 0.0], [0.0, 6.769, 0.0], [-1.692, 0.03, 32.593]], "species": ["Hf", "Hf", "Hf", "Hf", "Hf", "Hf", "Hf", "Hf", "As", "As", "As", "As", "B", "B", "B", "B", "As", "As", "As", "As", "B", "B", "B", "B", "As", "As", "As", "As", "B", "B", "B", "B", "As", "As", "As", "As", "B", "B", "B", "B", "As", "As", "As", "As", "B", "B", "B", "B", "As", "As", "As", "As", "B", "B", "B", "B", "As", "As", "As", "As", "B", "B", "B", "B", "As", "As", "As", "As", "B", "B", "B", "B", "Hf", "Hf", "Hf", "Hf", "Hf", "Hf", "Hf", "Hf", "Au", "Au", "Au", "Au", "Hf", "Hf", "Hf", "Hf", "Hf", "Hf", "Hf", "Hf", "Au", "Au", "Au", "Au"], "cartesian_positions_angstrom": [[3.383, 1.658, -12.076], [6.766, 5.042, -12.076], [6.766, 1.658, -12.076], [3.383, 5.042, -12.076], [1.69, 6.731, -10.262], [1.69, 3.346, -10.261], [5.074, 6.731, -10.261], [5.074, 3.346, -10.26], [6.768, 1.656, -9.029], [3.383, 5.041, -9.029], [3.383, 1.656, -9.029], [6.768, 5.041, -9.029], [5.077, 1.693, -7.756], [1.693, 5.078, -7.755], [5.078, 5.078, -7.756], [1.693, 1.693, -7.756], [5.077, 0.0, -6.561], [1.693, 6.769, -6.561], [5.078, 3.385, -6.561], [1.693, 3.385, -6.56], [3.385, 3.386, -5.378], [3.385, 6.77, -5.378], [0.0, 3.386, -5.378], [0.0, 6.77, -5.379], [3.386, 5.078, -4.185], [3.385, 1.694, -4.185], [0.001, 5.078, -4.185], [0.001, 1.693, -4.185], [5.077, 1.692, -2.992], [5.077, 5.077, -2.992], [1.692, 1.692, -2.992], [1.692, 5.077, -2.992], [5.077, 3.384, -1.795], [5.077, 6.769, -1.795], [1.692, 3.384, -1.795], [1.692, 6.769, -1.795], [0.0, 6.769, -0.598], [0.0, 3.384, -0.598], [3.384, 6.769, -0.598], [3.384, 3.384, -0.598], [0.0, 1.692, 0.598], [0.0, 5.077, 0.598], [3.384, 1.692, 0.598], [3.384, 5.077, 0.598], [1.692, 5.077, 1.795], [1.692, 1.692, 1.795], [5.077, 5.077, 1.795], [5.077, 1.692, 1.795], [1.692, 6.769, 2.992], [1.692, 3.384, 2.992], [5.077, 6.769, 2.992], [5.077, 3.384, 2.992], [3.384, 3.383, 4.186], [3.384, 6.768, 4.186], [-0.001, 3.383, 4.185], [-0.001, 6.768, 4.186], [3.384, 5.076, 5.376], [3.384, 1.692, 5.375], [-0.001, 5.076, 5.374], [-0.001, 1.692, 5.375], [5.076, 5.077, 6.555], [5.075, 1.692, 6.555], [1.69, 1.692, 6.555], [1.69, 5.077, 6.555], [1.694, 3.384, 7.771], [5.078, 3.384, 7.771], [1.694, 6.769, 7.771], [5.078, 6.768, 7.771], [6.769, 6.766, 9.133], [3.384, 6.766, 9.133], [6.769, 3.382, 9.133], [3.384, 3.382, 9.133], [5.076, 5.073, 9.942], [1.691, 5.073, 9.942], [1.691, 1.688, 9.942], [5.076, 1.688, 9.942], [3.381, 6.764, 11.732], [6.766, 6.764, 11.732], [6.766, 3.38, 11.732], [3.381, 3.38, 11.732], [1.688, 1.69, 13.442], [1.688, 5.075, 13.442], [5.072, 1.69, 13.442], [5.072, 5.075, 13.442], [3.383, 6.763, 15.186], [3.383, 3.378, 15.187], [6.768, 6.763, 15.186], [6.768, 3.378, 15.186], [1.69, 1.686, 17.052], [1.69, 5.071, 17.052], [5.075, 1.686, 17.052], [5.075, 5.071, 17.052], [6.765, 3.384, 18.816], [6.765, 6.768, 18.816], [3.38, 3.384, 18.815], [3.38, 6.768, 18.815]]}, "structure_relaxed_in_r2scan": {"lattice_angstrom": [[6.769, 0.0, 0.0], [0.0, 6.769, 0.0], [-1.693, 0.012, 32.858]], "species": ["Hf", "Hf", "Hf", "Hf", "Hf", "Hf", "Hf", "Hf", "As", "As", "As", "As", "B", "B", "B", "B", "As", "As", "As", "As", "B", "B", "B", "B", "As", "As", "As", "As", "B", "B", "B", "B", "As", "As", "As", "As", "B", "B", "B", "B", "As", "As", "As", "As", "B", "B", "B", "B", "As", "As", "As", "As", "B", "B", "B", "B", "As", "As", "As", "As", "B", "B", "B", "B", "As", "As", "As", "As", "B", "B", "B", "B", "Hf", "Hf", "Hf", "Hf", "Hf", "Hf", "Hf", "Hf", "Au", "Au", "Au", "Au", "Hf", "Hf", "Hf", "Hf", "Hf", "Hf", "Hf", "Hf", "Au", "Au", "Au", "Au"], "cartesian_positions_angstrom": [[3.386, 1.682, -12.315], [6.77, 5.066, -12.315], [6.77, 1.682, -12.315], [3.386, 5.066, -12.315], [1.694, 6.758, -10.395], [1.694, 3.373, -10.395], [5.078, 6.758, -10.394], [5.078, 3.373, -10.394], [6.771, 1.682, -9.058], [3.387, 5.067, -9.058], [3.387, 1.682, -9.058], [6.771, 5.067, -9.058], [5.079, 1.69, -7.788], [1.694, 5.074, -7.788], [5.079, 5.074, -7.788], [1.694, 1.69, -7.788], [5.078, -0.003, -6.588], [1.694, 6.766, -6.588], [5.078, 3.382, -6.588], [1.694, 3.382, -6.588], [3.386, 3.383, -5.387], [3.386, 6.767, -5.387], [0.001, 3.383, -5.387], [0.001, 6.767, -5.387], [3.385, 5.076, -4.189], [3.385, 1.691, -4.189], [0.0, 5.076, -4.189], [0.0, 1.691, -4.189], [5.077, 1.692, -2.992], [5.077, 5.077, -2.992], [1.692, 1.692, -2.992], [1.692, 5.077, -2.992], [5.077, 3.384, -1.795], [5.077, 6.769, -1.795], [1.692, 3.384, -1.795], [1.692, 6.769, -1.795], [0.0, 6.769, -0.598], [0.0, 3.384, -0.598], [3.384, 6.769, -0.598], [3.384, 3.384, -0.598], [0.0, 1.692, 0.598], [0.0, 5.077, 0.598], [3.384, 1.692, 0.598], [3.384, 5.077, 0.598], [1.692, 5.077, 1.795], [1.692, 1.692, 1.795], [5.077, 5.077, 1.795], [5.077, 1.692, 1.795], [1.692, 6.769, 2.992], [1.692, 3.384, 2.992], [5.077, 6.769, 2.992], [5.077, 3.384, 2.992], [3.384, 3.385, 4.187], [3.384, 6.77, 4.187], [-0.0, 3.385, 4.187], [-0.0, 6.77, 4.187], [3.386, 5.077, 5.386], [3.386, 1.693, 5.386], [0.001, 5.077, 5.386], [0.001, 1.693, 5.386], [5.078, 5.078, 6.572], [5.078, 1.694, 6.572], [1.693, 1.694, 6.572], [1.693, 5.078, 6.572], [1.694, 3.386, 7.78], [5.079, 3.386, 7.78], [1.694, 6.77, 7.78], [5.079, 6.77, 7.78], [6.77, 6.77, 9.21], [3.386, 6.77, 9.21], [6.77, 3.386, 9.21], [3.386, 3.386, 9.21], [5.078, 5.078, 9.945], [1.694, 5.078, 9.945], [1.694, 1.693, 9.945], [5.078, 1.693, 9.945], [3.386, 6.77, 11.761], [6.77, 6.77, 11.761], [6.77, 3.385, 11.761], [3.386, 3.385, 11.761], [1.694, 1.693, 13.392], [1.694, 5.078, 13.392], [5.078, 1.693, 13.392], [5.078, 5.078, 13.392], [3.385, 6.77, 15.187], [3.385, 3.386, 15.187], [6.77, 6.77, 15.187], [6.77, 3.386, 15.187], [1.693, 1.693, 17.123], [1.693, 5.078, 17.123], [5.077, 1.693, 17.123], [5.077, 5.078, 17.123], [6.77, 3.386, 18.901], [6.77, 6.771, 18.901], [3.385, 3.386, 18.9], [3.385, 6.771, 18.901]]}}, {"contact_face": "(001)", "contact_strains_percent": [4.8, 4.8], "area_angstrom2": 57.3, "formula": "As52Au15B47Hf34", "electron_barrier_eV": 1.03, "hole_barrier_eV": 0.73, "interface_energy_J_per_m2": 0.61, "rough_electron_barriers_at_the_semiconductors_upper_and_lower_faces_from_the_field_in_its_middle_eV": [0.97, 1.09], "k_mesh": [4, 4, 1], "largest_force_eV_per_angstrom": 0.096, "relaxation_settled": true, "thickest_mixed_layer_angstrom": 2.3, "contact_atoms": 49, "contact_atoms_over_3.6_angstrom_from_the_semiconductors": 29, "structure_from_the_learned_potential": {"lattice_angstrom": [[3.384, 6.769, 0.0], [-6.769, 3.384, 0.0], [2.452, -1.473, 41.806]], "species": ["Hf", "Hf", "Hf", "Hf", "Hf", "As", "Hf", "Hf", "Hf", "Hf", "B", "B", "Hf", "As", "As", "As", "As", "As", "B", "B", "B", "B", "B", "As", "As", "As", "As", "As", "B", "B", "B", "B", "B", "As", "As", "As", "As", "As", "B", "B", "B", "B", "B", "As", "As", "As", "As", "As", "B", "B", "B", "B", "B", "As", "As", "As", "As", "As", "B", "B", "B", "B", "B", "As", "As", "As", "As", "As", "B", "B", "B", "B", "B", "As", "As", "As", "As", "As", "B", "B", "B", "B", "B", "As", "As", "As", "As", "As", "B", "B", "B", "B", "B", "As", "As", "As", "As", "As", "B", "B", "B", "B", "B", "As", "As", "As", "As", "As", "Hf", "Hf", "Hf", "Hf", "As", "Au", "Au", "Au", "Au", "Au", "Hf", "Hf", "Hf", "Hf", "Hf", "Hf", "Hf", "Hf", "Hf", "Hf", "Au", "Au", "Au", "Au", "Au", "Hf", "Hf", "Hf", "Hf", "Hf", "Hf", "Hf", "Hf", "Hf", "Hf", "Au", "Au", "Au", "Au", "Au"], "cartesian_positions_angstrom": [[0.916, 5.009, -13.536], [-2.02, 2.889, -13.201], [-1.222, 7.708, -13.13], [0.118, 0.384, -13.026], [-3.789, 5.638, -13.019], [-1.196, 5.147, -11.933], [-3.759, 8.158, -11.482], [1.015, 7.137, -11.217], [0.436, 2.873, -11.177], [-4.301, 3.289, -11.059], [-4.02, 5.851, -10.688], [0.027, 0.176, -10.41], [-1.779, 6.624, -9.815], [0.248, 4.914, -9.207], [-3.327, 1.749, -9.017], [-3.591, 4.892, -8.963], [-3.325, 8.71, -8.945], [-0.036, 1.679, -8.922], [-1.67, 5.036, -7.906], [-1.633, 8.497, -7.79], [1.721, 5.104, -7.774], [-1.706, 1.683, -7.744], [-5.146, 5.053, -7.673], [-1.694, 6.751, -6.623], [-1.676, 3.403, -6.607], [1.703, 3.404, -6.577], [1.666, 6.766, -6.562], [-5.067, 3.378, -6.509], [-0.005, 6.764, -5.388], [-3.366, 3.396, -5.37], [-3.387, 6.757, -5.394], [-6.785, 3.368, -5.368], [0.007, 3.412, -5.39], [-3.382, 1.694, -4.19], [-3.376, 5.079, -4.183], [-3.384, 8.451, -4.184], [-0.001, 1.699, -4.194], [-0.007, 5.083, -4.183], [1.692, 5.077, -2.992], [-1.692, 1.692, -2.992], [-1.692, 5.077, -2.992], [-1.692, 8.461, -2.992], [-5.077, 5.077, -2.992], [1.692, 6.769, -1.795], [-1.692, 3.384, -1.795], [-1.692, 6.769, -1.795], [-5.077, 3.384, -1.795], [1.692, 3.384, -1.795], [-3.384, 6.769, -0.598], [-6.769, 3.384, -0.598], [0.0, 3.384, -0.598], [0.0, 6.769, -0.598], [-3.384, 3.384, -0.598], [-3.384, 8.461, 0.598], [0.0, 1.692, 0.598], [0.0, 5.077, 0.598], [-3.384, 1.692, 0.598], [-3.384, 5.077, 0.598], [-1.692, 5.077, 1.795], [-1.692, 8.461, 1.795], [-5.077, 5.077, 1.795], [1.692, 5.077, 1.795], [-1.692, 1.692, 1.795], [-1.692, 6.769, 2.992], [-5.077, 3.384, 2.992], [-5.077, 6.769, 2.992], [1.692, 6.769, 2.992], [-1.692, 3.384, 2.992], [-0.002, 3.382, 4.188], [0.001, 6.767, 4.187], [-3.386, 3.383, 4.187], [-3.385, 6.768, 4.187], [-3.384, 10.153, 4.187], [-0.0, 5.075, 5.382], [-3.384, 1.69, 5.381], [-3.388, 5.076, 5.381], [-3.382, 8.461, 5.382], [-0.002, 1.691, 5.384], [-1.697, 5.078, 6.575], [1.694, 5.071, 6.577], [-1.689, 8.456, 6.578], [-1.694, 1.691, 6.58], [-5.08, 5.076, 6.58], [-5.075, 3.38, 7.768], [1.682, 6.759, 7.77], [-1.685, 3.391, 7.768], [-1.704, 6.765, 7.779], [-5.069, 6.768, 7.783], [3.376, 6.757, 8.951], [-3.374, 3.386, 8.956], [-0.02, 6.765, 8.971], [0.008, 3.38, 8.972], [-3.384, 6.766, 9.001], [0.014, 1.674, 10.112], [-0.012, 8.468, 10.121], [-3.413, 8.478, 10.182], [-3.358, 5.057, 10.182], [-0.001, 5.075, 10.19], [-1.684, 1.662, 11.26], [-1.695, 8.519, 11.327], [-5.078, 5.048, 11.317], [1.664, 5.096, 11.441], [-1.668, 5.036, 11.443], [-1.805, 6.858, 12.53], [-5.043, 6.692, 12.576], [-5.13, 3.426, 12.595], [-1.787, 3.19, 12.618], [1.749, 6.903, 12.69], [-0.062, 5.087, 13.591], [-0.25, 8.538, 14.045], [0.074, 1.665, 14.16], [-3.38, 6.848, 14.599], [-1.991, 4.564, 15.312], [-4.483, 4.548, 15.88], [-3.069, 9.221, 16.111], [1.013, 3.92, 16.189], [-0.997, 6.863, 16.302], [-1.852, 1.769, 16.322], [-1.509, 4.245, 17.915], [-3.504, 6.934, 17.897], [1.321, 6.246, 17.824], [-4.243, 2.314, 17.905], [0.526, 1.553, 17.939], [0.907, 3.946, 19.764], [-1.112, 6.635, 19.722], [-3.183, 9.317, 19.811], [-1.851, 1.867, 19.758], [-3.852, 4.618, 19.828], [-3.5, 6.974, 21.554], [1.224, 6.3, 21.551], [-4.186, 2.186, 21.497], [0.5, 1.604, 21.457], [-1.444, 4.252, 21.449], [0.876, 3.92, 23.266], [-1.135, 6.602, 23.221], [-3.163, 9.361, 23.245], [-1.81, 1.926, 23.254], [-3.86, 4.576, 23.222], [-3.49, 6.94, 25.076], [1.249, 6.324, 25.107], [-4.197, 2.193, 25.116], [0.563, 1.569, 25.153], [-1.538, 4.296, 25.184], [-0.95, 6.646, 26.973], [-3.149, 9.362, 26.783], [-1.896, 1.912, 26.882], [-3.888, 4.45, 26.956], [0.862, 3.98, 26.643]]}, "structure_relaxed_in_r2scan": {"lattice_angstrom": [[3.384, 6.769, 0.0], [-6.769, 3.384, 0.0], [2.424, -1.419, 42.085]], "species": ["Hf", "Hf", "Hf", "Hf", "Hf", "As", "Hf", "Hf", "Hf", "Hf", "B", "B", "Hf", "As", "As", "As", "As", "As", "B", "B", "B", "B", "B", "As", "As", "As", "As", "As", "B", "B", "B", "B", "B", "As", "As", "As", "As", "As", "B", "B", "B", "B", "B", "As", "As", "As", "As", "As", "B", "B", "B", "B", "B", "As", "As", "As", "As", "As", "B", "B", "B", "B", "B", "As", "As", "As", "As", "As", "B", "B", "B", "B", "B", "As", "As", "As", "As", "As", "B", "B", "B", "B", "B", "As", "As", "As", "As", "As", "B", "B", "B", "B", "B", "As", "As", "As", "As", "As", "B", "B", "B", "B", "B", "As", "As", "As", "As", "As", "Hf", "Hf", "Hf", "Hf", "As", "Au", "Au", "Au", "Au", "Au", "Hf", "Hf", "Hf", "Hf", "Hf", "Hf", "Hf", "Hf", "Hf", "Hf", "Au", "Au", "Au", "Au", "Au", "Hf", "Hf", "Hf", "Hf", "Hf", "Hf", "Hf", "Hf", "Hf", "Hf", "Au", "Au", "Au", "Au", "Au"], "cartesian_positions_angstrom": [[1.017, 4.947, -13.605], [-2.029, 2.836, -13.248], [-1.283, 7.711, -13.157], [0.147, 0.336, -13.051], [-3.835, 5.577, -13.064], [-1.157, 5.148, -12.099], [-3.805, 8.109, -11.407], [1.016, 7.106, -11.241], [0.406, 2.844, -11.186], [-4.281, 3.232, -11.079], [-4.049, 5.76, -10.739], [0.01, 0.142, -10.413], [-1.771, 6.494, -9.84], [0.439, 4.976, -9.405], [-3.345, 1.725, -9.005], [-3.64, 4.856, -8.978], [-3.265, 8.661, -8.928], [-0.04, 1.652, -8.913], [-1.702, 5.053, -7.9], [-1.613, 8.489, -7.748], [1.749, 5.092, -7.808], [-1.715, 1.677, -7.759], [-5.166, 5.035, -7.665], [-1.704, 6.747, -6.608], [-1.676, 3.403, -6.624], [1.697, 3.402, -6.59], [1.672, 6.754, -6.58], [-5.066, 3.37, -6.498], [-0.005, 6.754, -5.392], [-3.36, 3.4, -5.37], [-3.393, 6.761, -5.388], [-6.788, 3.368, -5.365], [0.004, 3.41, -5.397], [-3.38, 1.69, -4.195], [-3.378, 5.08, -4.182], [-3.388, 8.452, -4.182], [-0.003, 1.697, -4.197], [-0.006, 5.078, -4.186], [1.692, 5.077, -2.992], [-1.692, 1.692, -2.992], [-1.692, 5.077, -2.992], [-1.692, 8.461, -2.992], [-5.077, 5.077, -2.992], [1.692, 6.769, -1.795], [-1.692, 3.384, -1.795], [-1.692, 6.769, -1.795], [-5.077, 3.384, -1.795], [1.692, 3.384, -1.795], [-3.384, 6.769, -0.598], [-6.769, 3.384, -0.598], [0.0, 3.384, -0.598], [0.0, 6.769, -0.598], [-3.384, 3.384, -0.598], [-3.384, 8.461, 0.598], [0.0, 1.692, 0.598], [0.0, 5.077, 0.598], [-3.384, 1.692, 0.598], [-3.384, 5.077, 0.598], [-1.692, 5.077, 1.795], [-1.692, 8.461, 1.795], [-5.077, 5.077, 1.795], [1.692, 5.077, 1.795], [-1.692, 1.692, 1.795], [-1.692, 6.769, 2.992], [-5.077, 3.384, 2.992], [-5.077, 6.769, 2.992], [1.692, 6.769, 2.992], [-1.692, 3.384, 2.992], [-0.001, 3.384, 4.188], [0.002, 6.77, 4.186], [-3.384, 3.384, 4.186], [-3.384, 6.769, 4.186], [-3.383, 10.152, 4.187], [0.004, 5.078, 5.382], [-3.378, 1.692, 5.381], [-3.382, 5.076, 5.382], [-3.38, 8.46, 5.382], [0.002, 1.69, 5.383], [-1.69, 5.08, 6.575], [1.698, 5.074, 6.579], [-1.684, 8.458, 6.574], [-1.687, 1.692, 6.58], [-5.076, 5.078, 6.578], [-5.07, 3.379, 7.764], [1.692, 6.763, 7.775], [-1.677, 3.391, 7.77], [-1.69, 6.77, 7.777], [-5.066, 6.769, 7.782], [3.39, 6.759, 8.96], [-3.37, 3.384, 8.949], [-0.006, 6.771, 8.973], [0.015, 3.386, 8.975], [-3.376, 6.766, 8.99], [0.022, 1.677, 10.136], [-0.0, 8.475, 10.14], [-3.398, 8.468, 10.19], [-3.344, 5.058, 10.172], [0.001, 5.081, 10.197], [-1.675, 1.688, 11.301], [-1.691, 8.488, 11.347], [-5.042, 5.047, 11.32], [1.674, 5.105, 11.43], [-1.677, 5.031, 11.44], [-1.766, 6.804, 12.571], [-5.014, 6.706, 12.564], [-5.091, 3.413, 12.58], [-1.724, 3.244, 12.66], [1.776, 6.883, 12.67], [0.126, 5.063, 13.82], [-0.217, 8.52, 14.047], [0.163, 1.535, 14.227], [-3.423, 6.984, 14.627], [-2.101, 4.748, 15.149], [-4.423, 4.621, 16.098], [-3.059, 9.312, 16.137], [0.923, 3.864, 16.254], [-1.004, 6.855, 16.322], [-1.835, 1.752, 16.317], [-1.517, 4.257, 17.831], [-3.534, 6.964, 17.905], [1.286, 6.244, 17.817], [-4.222, 2.3, 17.88], [0.47, 1.559, 17.98], [0.85, 3.95, 19.819], [-1.118, 6.635, 19.761], [-3.2, 9.311, 19.85], [-1.87, 1.886, 19.822], [-3.855, 4.616, 19.838], [-3.529, 6.956, 21.583], [1.205, 6.294, 21.666], [-4.189, 2.214, 21.58], [0.498, 1.569, 21.533], [-1.492, 4.278, 21.603], [0.855, 3.908, 23.382], [-1.173, 6.627, 23.358], [-3.184, 9.341, 23.356], [-1.839, 1.922, 23.39], [-3.888, 4.593, 23.354], [-3.528, 6.952, 25.288], [1.234, 6.304, 25.275], [-4.239, 2.219, 25.33], [0.548, 1.56, 25.335], [-1.561, 4.281, 25.359], [-0.962, 6.638, 27.111], [-3.237, 9.394, 27.088], [-1.896, 1.856, 27.061], [-3.93, 4.452, 27.17], [0.822, 3.988, 26.847]]}}], "notes_on_the_results": {"notes": ["in cell 2 the two interfaces together are rich in the semiconductor's anions, as the search could choose among a face's endings and add atoms; a real contact with fewer to draw on could have another barrier", "in 1 of its 2 cells the two crystals have mixed, so the interface isn't abrupt: the barrier there is that of the mixed layer found, and not of the contact's own crystal and face, and the interface energy includes the heat of that reaction, as far as this thin cell and short search let it go", "the search could add or remove atoms at the chemical potentials given, as if from a reservoir, and the interface energy includes what that gained; had the two crystals been their only source, with pure elements left over, the same cells would give 1.01 J/m², or less if those elements reacted in turn"]}, "run_times": ["structure search with the learned potential PET-MAD, 3 runs (96 to 148 atoms): 468 to 652 s each on 16 vCPUs (AMD EPYC).", "r²SCAN relaxation in our DFT code, 2 runs (96 to 148 atoms): 80 to 358 s each on 16 vCPUs (AMD EPYC, Intel Xeon).", "r²SCAN single point in our DFT code (96 atoms): 253 s on 16 vCPUs (AMD EPYC).", "r²SCAN single point in our DFT code (148 atoms): 384 s on 16 vCPUs (AMD EPYC)."]}